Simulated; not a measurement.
{"formula": "K3Cu3P2", "space_group": "R-3m", "property": "electronic permittivity and Born charges", "method": {"name": "HSE06 perturbation theory, with the ions held, on the structure from r²SCAN", "program": "dft", "known_error": "In our tests of HSE06 on 19 crystals without moments, the electronic permittivity was typically 2% from the measured one, and at worst 35% too low."}, "notes": ["The indices and the reflectance, at normal incidence, hold well below the gap and above the vibrations, and the polarisability is by Clausius and Mossotti's relation. A single permittivity is a mean over directions, and the single index and the reflectance follow from the mean electronic permittivity. The principal indices are listed lowest first, and the birefringence is their spread.", "Tensors have x along a and y in the plane of a and b, and a Born tensor is that of the atom at its site's listed position, with a row for each direction of the field. An element's sites are numbered in the structure's order.", "The structure's stability wasn't tested in HSE06.", "The remaining notes are on the crystal's structure and ground state.", "The gap in r²SCAN is typically 20 to 30% too narrow, by our tests."], "caution": "Some of these results are doubtful; see the notes after them.", "values": {"electronic_permittivity": 5.87, "refractive_index": 2.42, "principal_refractive_indices": [2.209, 2.524, 2.524], "birefringence": 0.315, "reflectance_below_the_gap": 0.173, "electronic_polarisability_Å3_per_formula_unit": 27.4, "electronic_permittivity_tensor": [[6.37, 0, 0], [0, 6.37, 0], [0, 0, 4.88]], "born_charges_e": [{"site": "K1", "mean": 1.33, "tensor": [[1.19, 0, 0], [0, 1.19, 0], [0, 0, 1.61]]}, {"site": "K2", "mean": 1.08, "tensor": [[1.06, 0, 0], [0, 1.06, 0], [0, 0, 1.12]]}, {"site": "Cu", "mean": 0.07, "tensor": [[-0.48, 0, 0], [0, 0.7, 0.93], [0, 0.45, -0.01]]}, {"site": "P", "mean": -1.85, "tensor": [[-1.82, 0, 0], [0, -1.82, 0], [0, 0, -1.9]]}]}, "structure": {"cell": {"a": 5.674, "c": 19.913}, "sites": [["K", "3a", 0, 0, 0], ["K", "6c", 0, 0, 0.4084], ["Cu", "9d", 0.5, 0, 0.5], ["P", "6c", 0, 0, 0.243]], "relaxed_in": "r²SCAN", "starting_structure": "a measured one from the Crystallography Open Database"}, "ground_state": {"method": "r²SCAN", "program": "dft", "energy_above_hull_meV_per_atom": 0, "magnetic_order": "none"}, "notes_on_the_results": {"notes": ["Where the gap without exact exchange is narrow or closed, as it is here, HSE06's electronic permittivity can be far off."]}, "run_times": {"this_property": ["HSE06 single point (8 atoms, 25 k-points): 10 s on 16 vCPUs (AMD EPYC).", "HSE06 DFPT permittivity and Born charges with their ground state (8 atoms, 25 k-points, further k-points of its own for the field's response): 45 s on 16 vCPUs (AMD EPYC).", "Together these used 15 vCPU-minutes."]}}